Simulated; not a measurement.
{"formula": "YBiCr2O8", "space_group": "F222", "property": "electric field gradients and quadrupole couplings", "method": {"name": "r²SCAN+U (U = 1 eV on Cr)", "program": "dft", "known_error": "In our tests on 74 crystals, none a known magnet or with a U, 83 quadrupole couplings lay typically 10% from the measured ones, but small ones can be far off, and in four salts with nearly degenerate d orbitals Fe's Mössbauer splittings were mostly 1.6 to 3 times too large."}, "notes": ["The gradients are for atoms at rest. Vzz is the tensor's principal value of largest size. A coupling is the size of eQVzz/h, for the isotope's tabulated quadrupole moment Q (Stone, IAEA, INDC(NDS)-0833, 2021, and for Bi arXiv:2503.19488). A site's number counts its element's sites in the structure's order. The gradients are calculated with harder PAW data than usual, which can change the gradients at elements other than Bi by about a tenth.", "Spin–orbit coupling is left out, which can move the gradients at and beside Bi. In our tests it moved some heavy elements' by next to nothing, and Bi's in Bi₂Se₃ by over half.", "The gradients are those of the magnetic state, whose order, uneven filling of the orbitals or slight distortion can give a site a gradient or an asymmetry that the structure's symmetry forbids. Where it makes a site's atoms differ, the largest is given. An NQR line leaves out the hyperfine field of that order, which would split it.", "The remaining notes are on the crystal's structure and ground state.", "r²SCAN+U can choose the wrong magnetic order, or give one to a crystal that really has none.", "With a U, an order of the d orbitals can distort a crystal far more than it really does."], "caution": "Some of these results are doubtful; see the notes after them.", "structure": {"cell": {"a": 6.331, "b": 10.078, "c": 10.277}, "sites": [["Y", "4a", 0, 0, 0], ["Bi", "4c", 0.25, 0.25, 0.25], ["Cr", "4b", 0, 0, 0.5], ["Cr", "4d", 0.25, 0.25, 0.75], ["O", "16k", 0.081, 0.1597, 0.8431], ["O", "16k", 0.1753, 0.093, 0.4147]], "relaxed_in": "r²SCAN+U (U = 1 eV on Cr)", "starting_structure": "a calculated one, made by putting other elements into a structure from the Materials Project or the Crystallography Open Database and relaxing it with the learned potential PET-OMat"}, "values": {"sites": {"Y": {"Vzz_1e21_V_per_m2": 1.18, "asymmetry": 0.15}, "Bi": {"Vzz_1e21_V_per_m2": -1.19, "asymmetry": 0.7, "Vzz_axis": "along b", "isotope": "209Bi", "quadrupole_coupling_size_MHz": 12.2, "highest_NQR_line_MHz": 1.95}, "Cr1": {"Vzz_1e21_V_per_m2": 10.6, "asymmetry": 0.38, "isotope": "53Cr", "quadrupole_coupling_size_MHz": 38.4, "highest_NQR_line_MHz": 19.6}, "Cr2": {"Vzz_1e21_V_per_m2": 9.5, "asymmetry": 0.24, "isotope": "53Cr", "quadrupole_coupling_size_MHz": 34.5, "highest_NQR_line_MHz": 17.4}, "O1": {"Vzz_1e21_V_per_m2": -4.08, "asymmetry": 0.79, "isotope": "17O", "quadrupole_coupling_size_MHz": 2.53, "highest_NQR_line_MHz": 0.692}, "O2": {"Vzz_1e21_V_per_m2": 4.79, "asymmetry": 0.81, "isotope": "17O", "quadrupole_coupling_size_MHz": 2.97, "highest_NQR_line_MHz": 0.809}}}, "ground_state": {"method": "r²SCAN+U", "program": "dft", "energy_above_hull_meV_per_atom": 48, "magnetic_order": "ferromagnetic"}, "notes_on_the_results": {"notes": ["By Löwdin's projections, Bi's p orbital along the axis of Vzz holds 0.49 electrons, and the two across it 0.49 each on average. These counts move charge from anions to cations, so they compare only between sites with like neighbours, and to about 0.03 electron. In our tests an imbalance of under 0.2 electron followed the gradient poorly.", "Where the asymmetry is near 1, Vzz's sign and axis say little.", "The remaining notes are on the crystal's structure and ground state.", "The crystal's relaxation began in space group I-4m2 with 12 atoms in the primitive cell, and didn't keep that symmetry.", "The electrons with a U may settle in several states, and this is the lowest that a search found in this cell.", "In our tests on oxides of tetravalent or pentavalent Cr, so narrow a gap in r²SCAN with a U was typically a quarter of HSE06's. So it may be several times too narrow, though the only one that we could set against measurement was too wide."]}, "run_times": {"this_property": ["r²SCAN+U single point with electric field gradients (12 atoms, 256 k-points, spin-polarised, 800 eV cutoff): 2.8 min on 4 vCPUs (AMD EPYC).", "r²SCAN+U single point (12 atoms, 256 k-points, spin-polarised): 85 s on 4 vCPUs (AMD EPYC).", "Together these used 17 vCPU-minutes."]}}